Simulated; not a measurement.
{"formula": "BaNb2F12", "space_group": "P1", "property": "infrared spectrum", "method": {"name": "r²SCAN, from the harmonic vibrations at Γ and the Born charges", "program": "dft", "known_error": "In our tests of r²SCAN on 200 measured infrared and Raman lines of 41 crystals, half of the frequencies were within 1.6% and nine in ten within 7%, soft ones worst, but no intensity was compared with a measurement."}, "notes": ["By symmetry, the optical modes are 42A, seen in both Raman and infrared spectra.", "Only a few kinds of bond are examined in naming a mode's motion, so it may also stretch others.", "The lines are at their harmonic, transverse frequencies. Stability away from Γ wasn't calculated. Intensities are areas, averaged over directions and for a mole of the formula as it's written. A relative one has the largest as 100. Only the main shares of the kinetic energy are given.", "The remaining notes are on the crystal's structure and ground state.", "The gap of a halide in r²SCAN is typically 25 to 35% too narrow, by our tests."], "caution": "Some of these results are doubtful; see the notes after them.", "values": {"infrared_active_lines": 42, "strongest_line_cm-1": 622, "its_intensity_km_per_mol": 546, "total_intensity_km_per_mol": 4694, "highest_polar_longitudinal_frequency_cm-1": 730, "lines": [{"frequency_cm-1": 41, "symmetry": "A", "relative_intensity": 0, "raman_active": true, "kinetic_energy": "F 95%", "motion": "turns Nb₂F₁₂ groups"}, {"frequency_cm-1": 52, "symmetry": "A", "relative_intensity": 0, "raman_active": true, "kinetic_energy": "F 64%, Nb 29%", "motion": "turns Nb₂F₁₂ groups"}, {"frequency_cm-1": 57, "symmetry": "A", "relative_intensity": 1, "raman_active": true, "kinetic_energy": "F 93%", "motion": "bends Nb₂F₁₂ groups"}, {"frequency_cm-1": 63, "symmetry": "A", "relative_intensity": 0, "raman_active": true, "kinetic_energy": "F 67%, Nb 25%", "motion": "turns Nb₂F₁₂ groups"}, {"frequency_cm-1": 77, "symmetry": "A", "relative_intensity": 4, "raman_active": true, "kinetic_energy": "F 74%, Ba 19%"}, {"frequency_cm-1": 87, "symmetry": "A", "relative_intensity": 4, "raman_active": true, "kinetic_energy": "F 80%", "motion": "bends Nb₂F₁₂ groups"}, {"frequency_cm-1": 91, "symmetry": "A", "relative_intensity": 8, "raman_active": true, "kinetic_energy": "F 61%, Ba 28%"}, {"frequency_cm-1": 97, "symmetry": "A", "relative_intensity": 6, "raman_active": true, "kinetic_energy": "F 70%, Ba 25%", "motion": "bends Nb₂F₁₂ groups"}, {"frequency_cm-1": 108, "symmetry": "A", "relative_intensity": 2, "raman_active": true, "kinetic_energy": "F 87%", "motion": "bends Nb₂F₁₂ groups"}, {"frequency_cm-1": 113, "symmetry": "A", "relative_intensity": 12, "raman_active": true, "kinetic_energy": "F 46%, Ba 44%"}, {"frequency_cm-1": 115, "symmetry": "A", "relative_intensity": 20, "raman_active": true, "kinetic_energy": "F 56%, Ba 41%"}, {"frequency_cm-1": 123, "symmetry": "A", "relative_intensity": 3, "raman_active": true, "kinetic_energy": "F 89%", "motion": "bends Nb₂F₁₂ groups"}, {"frequency_cm-1": 128, "symmetry": "A", "relative_intensity": 3, "raman_active": true, "kinetic_energy": "F 76%, Nb 24%", "motion": "bends Nb₂F₁₂ groups"}, {"frequency_cm-1": 137, "symmetry": "A", "relative_intensity": 6, "raman_active": true, "kinetic_energy": "F 82%", "motion": "bends Nb₂F₁₂ groups"}, {"frequency_cm-1": 165, "symmetry": "A", "relative_intensity": 9, "raman_active": true, "kinetic_energy": "F 86%", "motion": "bends Nb₂F₁₂ groups"}, {"frequency_cm-1": 198, "symmetry": "A", "relative_intensity": 0, "raman_active": true, "kinetic_energy": "F 85%", "motion": "bends Nb₂F₁₂ groups"}, {"frequency_cm-1": 203, "symmetry": "A", "relative_intensity": 4, "raman_active": true, "kinetic_energy": "F 80%, Nb 19%", "motion": "bends Nb₂F₁₂ groups"}, {"frequency_cm-1": 217, "symmetry": "A", "relative_intensity": 35, "raman_active": true, "kinetic_energy": "F 61%, Nb 38%", "motion": "bends Nb₂F₁₂ groups"}, {"frequency_cm-1": 237, "symmetry": "A", "relative_intensity": 7, "raman_active": true, "kinetic_energy": "F 80%, Nb 19%", "motion": "bends Nb₂F₁₂ groups"}, {"frequency_cm-1": 238, "symmetry": "A", "relative_intensity": 1, "raman_active": true, "kinetic_energy": "F 95%", "motion": "bends Nb₂F₁₂ groups"}, {"frequency_cm-1": 263, "symmetry": "A", "relative_intensity": 13, "raman_active": true, "kinetic_energy": "F 81%, Nb 19%", "motion": "bends Nb₂F₁₂ groups"}, {"frequency_cm-1": 269, "symmetry": "A", "relative_intensity": 7, "raman_active": true, "kinetic_energy": "F 86%", "motion": "bends Nb₂F₁₂ groups"}, {"frequency_cm-1": 274, "symmetry": "A", "relative_intensity": 15, "raman_active": true, "kinetic_energy": "F 89%", "motion": "bends Nb₂F₁₂ groups"}, {"frequency_cm-1": 279, "symmetry": "A", "relative_intensity": 4, "raman_active": true, "kinetic_energy": "F 94%", "motion": "bends Nb₂F₁₂ groups"}, {"frequency_cm-1": 282, "symmetry": "A", "relative_intensity": 11, "raman_active": true, "kinetic_energy": "F 87%", "motion": "bends Nb₂F₁₂ groups"}, {"frequency_cm-1": 294, "symmetry": "A", "relative_intensity": 6, "raman_active": true, "kinetic_energy": "F 92%", "motion": "bends Nb₂F₁₂ groups"}, {"frequency_cm-1": 320, "symmetry": "A", "relative_intensity": 8, "raman_active": true, "kinetic_energy": "F 89%", "motion": "bends Nb₂F₁₂ groups"}, {"frequency_cm-1": 330, "symmetry": "A", "relative_intensity": 8, "raman_active": true, "kinetic_energy": "F 94%", "motion": "bends Nb₂F₁₂ groups"}, {"frequency_cm-1": 358, "symmetry": "A", "relative_intensity": 15, "raman_active": true, "kinetic_energy": "F 95%", "motion": "bends Nb₂F₁₂ groups"}, {"frequency_cm-1": 373, "symmetry": "A", "relative_intensity": 9, "raman_active": true, "kinetic_energy": "F 98%", "motion": "bends Nb₂F₁₂ groups"}, {"frequency_cm-1": 442, "symmetry": "A", "relative_intensity": 9, "raman_active": true, "kinetic_energy": "F 98%", "motion": "stretches Nb–F antisymmetrically"}, {"frequency_cm-1": 460, "symmetry": "A", "relative_intensity": 19, "raman_active": true, "kinetic_energy": "F 97%", "motion": "stretches Nb–F antisymmetrically"}, {"frequency_cm-1": 471, "symmetry": "A", "relative_intensity": 86, "raman_active": true, "kinetic_energy": "F 94%", "motion": "stretches Nb–F antisymmetrically"}, {"frequency_cm-1": 520, "symmetry": "A", "relative_intensity": 52, "raman_active": true, "kinetic_energy": "F 92%", "motion": "stretches Nb–F antisymmetrically"}, {"frequency_cm-1": 545, "symmetry": "A", "relative_intensity": 78, "raman_active": true, "kinetic_energy": "F 81%, Nb 19%", "motion": "stretches Nb–F antisymmetrically"}, {"frequency_cm-1": 571, "symmetry": "A", "relative_intensity": 72, "raman_active": true, "kinetic_energy": "F 82%, Nb 18%", "motion": "stretches Nb–F antisymmetrically"}, {"frequency_cm-1": 622, "symmetry": "A", "relative_intensity": 100, "raman_active": true, "kinetic_energy": "F 78%, Nb 22%", "motion": "stretches Nb–F antisymmetrically"}, {"frequency_cm-1": 643, "symmetry": "A", "relative_intensity": 85, "raman_active": true, "kinetic_energy": "F 77%, Nb 23%", "motion": "stretches Nb–F antisymmetrically"}, {"frequency_cm-1": 650, "symmetry": "A", "relative_intensity": 46, "raman_active": true, "kinetic_energy": "F 81%, Nb 19%", "motion": "stretches Nb–F"}, {"frequency_cm-1": 670, "symmetry": "A", "relative_intensity": 7, "raman_active": true, "kinetic_energy": "F 95%", "motion": "stretches Nb–F"}, {"frequency_cm-1": 675, "symmetry": "A", "relative_intensity": 59, "raman_active": true, "kinetic_energy": "F 78%, Nb 22%", "motion": "stretches Nb–F antisymmetrically"}, {"frequency_cm-1": 707, "symmetry": "A", "relative_intensity": 22, "raman_active": true, "kinetic_energy": "F 92%", "motion": "stretches Nb–F"}]}, "structure": {"cell": {"a": 5.683, "b": 5.68, "c": 8.769, "alpha": 79.09, "beta": 85.63, "gamma": 62.79}, "sites": [["Ba", "1a", 0, 0, 0], ["Nb", "1a", 0.3573, 0.2681, 0.2209], ["Nb", "1a", 0.3333, 0.4605, 0.6364], ["F", "1a", 0.0032, 0.7093, 0.5547], ["F", "1a", 0.124, 0.1261, 0.2978], ["F", "1a", 0.2249, 0.6231, 0.261], ["F", "1a", 0.6496, 0.1953, 0.751], ["F", "1a", 0.4478, 1.0128, 0.0743], ["F", "1a", 0.279, 0.6889, 0.7812], ["F", "1a", 0.3731, 0.2385, 0.4745], ["F", "1a", 0.547, 0.4095, 0.0618], ["F", "1a", 0.5361, 0.5908, 0.5058], ["F", "1a", 0.7065, 0.0223, 0.2833], ["F", "1a", 1.1684, 0.2578, 0.7583], ["F", "1a", 1.0705, 0.4709, 0.0599]], "relaxed_in": "r²SCAN", "starting_structure": "a calculated one from the Open Quantum Materials Database"}, "ground_state": {"method": "r²SCAN", "program": "dft", "energy_above_hull_meV_per_atom": 26, "magnetic_order": "none"}, "notes_on_the_results": {"notes": ["The second strongest line, at 471 cm⁻¹, is 86% as strong as the strongest, so a small error could make them change places.", "The Born charges, as means over directions and each element's atoms, are 2.77 for Ba, 4.97 for Nb and −1.06 for F. A line's dipole needn't follow from the mean Born charges, since their principal values run from −2.82 to −0.43 for F.", "The remaining notes are on the crystal's structure and ground state.", "The crystal's relaxation moved far from the starting structure."]}, "run_times": {"this_property": ["r²SCAN DFPT Γ-point phonons, permittivity and Born charges with their ground state (15 atoms, 40 k-points, further k-points of its own for the field's response): 44 s on 16 vCPUs (Intel Xeon)."]}}